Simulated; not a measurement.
{"formula": "Ba2CaTeO6", "space_group": "Fm-3m", "property": "point defect", "of": {"defect": "Te vacancy"}, "method": {"name": "DD-RSH-CAM supercell at one k-point, with the atoms held where r²SCAN left them after a search in PBEsol, and corrected for its size, with a higher spin's energy counted from its closed shell's by a second code", "program": "VASP 6.6.1, with our DFT code for the band gap and the permittivities, our DFT code for the energy of a higher spin against its closed shell, and pydefect 0.10.1 for the correction", "known_error": "This sort of defect wasn't checked systematically, but donors' levels deeper than 0.1 eV were 0.4 eV from measured ones on average, and anion vacancies' 0.2 eV. None of those checks against measurement had a state whose energy was counted from its closed shell's by a second code, as one is here."}, "notes": ["Only the nearest neighbours are listed, so longer bonds may be left out.", "The remaining notes are on the crystal's structure and ground state.", "The gap in r²SCAN is typically 20 to 30% too narrow, by our tests."], "caution": "Some of these results are doubtful; see the notes after them.", "values": {"host_band_gap_eV": 6.89, "stable_charges": null, "transition_levels": [{"charges": "+4/+3", "above_valence_band_eV": 1.4, "below_conduction_band_eV": 5.49}, {"charges": "+3/+2", "above_valence_band_eV": 1.72, "below_conduction_band_eV": 5.17}, {"charges": "+2/0", "above_valence_band_eV": 3.24, "below_conduction_band_eV": 3.65}, {"charges": "0/-2", "above_valence_band_eV": null, "below_conduction_band_eV": null}, {"charges": "-2/-5", "above_valence_band_eV": null, "below_conduction_band_eV": null}, {"charges": "-5/-6", "above_valence_band_eV": null, "below_conduction_band_eV": null}]}, "structure": {"cell": {"a": 8.409}, "sites": [["Ba", "8c", 0.25, 0.25, 0.25], ["Ca", "4a", 0, 0, 0], ["Te", "4b", 0.5, 0.5, 0.5], ["O", "24e", 0.2705, 0, 0]], "relaxed_in": "r²SCAN", "starting_structure": "a calculated one from the Materials Project"}, "ground_state": {"method": "r²SCAN", "program": "our DFT code", "energy_above_hull_meV_per_atom": 0, "magnetic_order": "none"}, "notes_on_the_results": {"notes": ["Charges from +4 to −6 were calculated, in a supercell of 60 atoms whose images lie 10.3 Å apart. There, at one mean-value k-point, away from Γ, VASP relaxed 83 defect structures with PBEsol, and then, with r²SCAN, the best at each charge that the defect held. A relaxation stops, often at its first step in the second functional, once it is predicted to gain under 4 meV more in the first or 8 meV in the second, and that gain is counted. One that runs out of steps may have up to 50 meV left. The size correction (after Kumagai and Oba) uses a static permittivity of 17.1.", "VASP then ran DD-RSH-CAM on twelve of the defect's structures and on the perfect cell, with the atoms held. Those are the states that were stable in r²SCAN or might become so, and the hybrid hasn't tested any other charge. The valence-band top is the perfect cell's highest level, moved by r²SCAN's step from its k-point to the true top, and the gap of 6.9 eV is DD-RSH-CAM's by our DFT code. These values leave out spin–orbit coupling, which hardly changes the ground state's gap. DD-RSH-CAM's share of exact exchange falls from 100% at short range to 27% at long range, which is the inverse of the crystal's electronic permittivity, and is half way between at 0.3 Å.", "A hybrid can put a charge's structures and spins in another order than r²SCAN does, and tends to favour bonds between anions. So any other one that r²SCAN had relaxed was to be repeated too, if by r²SCAN's differences of energy it would come within 0.2 eV of being stable in DD-RSH-CAM, or within 0.8 eV where it has more such bonds than r²SCAN's choice. None came so near.", "The level (+4/+3) lies 1.40 eV above the valence-band top and 5.49 eV below the conduction-band bottom. (+3/+2) lies 1.72 eV above the valence-band top and 5.17 eV below the conduction-band bottom. (+2/0) lies 3.24 eV above the valence-band top and 3.65 eV below the conduction-band bottom. It takes more than one electron at once (negative U), and there the charge +1 lies 0.46 eV higher.", "At a charge of −6, its 6 nearest O (at first 1.93 Å away) move about 0.3 Å outwards. At a charge of −5, with one unpaired electron and 84% of the atoms' spin on one O, its 6 nearest O (at first 1.93 Å away) move about 0.25 Å outwards. At a charge of −2, one O atom nearby moves 1.5 Å, and then has 2 O at 1.46 Å. At a charge of 0, one O atom nearby moves 1.4 Å, and then has 2 O at 1.46 Å, while 2 other O atoms move 0.7 to 0.8 Å, and 5 atoms have between them formed 3 O–O bonds of 1.45 to 1.49 Å. At a charge of +2, one O atom nearby moves 1.4 Å, and then has 2 O at 1.45 Å, while one other O atom moves 1.4 Å, and 6 atoms have between them formed 4 O–O bonds of 1.45 Å.", "Where a closed shell's last filled and first empty orbitals lay close in energy and were at least partly localised, our DFT code relaxed it in r²SCAN both without spin and as a triplet. For the charge of +4, where they lay 0.25 eV apart, the triplet was then relaxed in VASP too, and there it lies 0.11 eV lower than the closed shell, and so takes its place. So the spin at +4 is unsure in r²SCAN. Our DFT code then ran DD-RSH-CAM on both spins, each held at its own structure in r²SCAN. The higher spin's energy is VASP's for the closed shell plus our DFT code's difference, and its atoms' spins are our DFT code's, by Hirshfeld's partition. In DD-RSH-CAM the triplet at +4 is 1.31 eV lower than the closed shell, and takes its place. No state with opposed spins and no net moment was sought.", "At a charge of +1, DD-RSH-CAM leaves a force of 3.5 eV/Å, net of any in the perfect cell, on an atom of a localised state that misses being stable by 0.46 eV, so that state might gain up to some tenths of an eV by relaxing.", "At a charge of −4 or above, the vacancy's holes can bond the anions around it in many ways. So further starting structures brought those anions together, or moved one towards the empty site. The most promising new structures, if any, were also relaxed in r²SCAN, and count where it finds them clearly lower. A still lower one isn't ruled out. At a charge of −6 the correction for the cell's size is 7.9 eV. It takes the charge as a point, and hasn't been tested here at so high a charge, so what rests on that state is less sure than usual.", "The study in r²SCAN has these doubts, which the hybrid hasn't tested. With the Fermi level at the conduction-band bottom, Ca on Te's site and a distant vacancy of Ca together may cost less, so there this vacancy may turn into such a pair.", "In the study in r²SCAN, the last hole at a charge of +4 is bound hardly more deeply, if at all, than one that traps itself in the perfect crystal, which gains 0.47 eV with its self-interaction avoided. So it may belong or pass to the host, and that charge may not be stable. In our tests on nine oxides of Zn, Cd or main-group metals, DD-RSH-CAM's gap was always wider than the measured one, by 0.7 eV on average. So this gap may be too wide, and levels may lie nearer one edge or both than is given.", "Separate calculations, on this crystal or similar ones, suggest that, at a charge of −3, −4, −5 or −6, the vacancy may have a lower structure than this search found, in which an atom of another element has left its own site for the empty one. So the values that this is estimated to change most aren't given, and others may be off by some tenths of an eV. The other values and notes are for the structures that were found, which may persist behind a barrier that wasn't calculated."]}, "run_times": {"this_property": ["Our DFT code, r²SCAN DFPT permittivity and Born charges with their ground state (10 atoms, 4×4×4 k-mesh, further k-points of its own for the field's response): 14 s on 4 vCPUs (Intel Xeon 6975P-C).", "Our DFT code, RPA@r²SCAN dielectric matrix at one q-point with its ground state (10 atoms, 4 k-points, 1,334 empty bands, 150 eV screening cutoff): 6 s on 16 vCPUs (AMD EPYC).", "Our DFT code, DD-RSH-CAM single point (10 atoms, 4×4×4 k-mesh): 17 s on 16 vCPUs (Intel Xeon).", "Our DFT code, DD-RSH-CAM's screened stand-in single point with band energies (10 atoms, 4×4×4 k-mesh, bands at 1 k-point): 13 s on 16 vCPUs (AMD EPYC).", "Our DFT code, HSE06 single point with band energies (10 atoms, 4×4×4 k-mesh, bands at 1 k-point): 30 s on 16 vCPUs (AMD EPYC).", "Our DFT code, r²SCAN single point with band energies (10 atoms, 5×5×5 k-mesh, bands at 4 k-points): 4 s on 4 vCPUs (AMD EPYC).", "Our DFT code, r²SCAN DFPT Γ-point phonons, permittivity and Born charges with their ground state (10 atoms, 4×4×4 k-mesh, further k-points of its own for the field's response): 63 s on 4 vCPUs (Intel Xeon Platinum 8488C).", "pydefect, finite-size charge corrections, 111 runs: 1 to 3 s each on 4 vCPUs, summing to 4.1 min.", "Our DFT code, r²SCAN relaxation of a supercell's atoms, to compare its spins, 2 runs (59 atoms, 1 k-point): 77 s (4 steps) and 5.2 min (spin-polarised, 8 steps) on 4 vCPUs (Intel Xeon).", "Our DFT code, DD-RSH-CAM single point of a supercell, to compare its spins, 2 runs (59 atoms, 1 k-point): 2.2 min and 4.9 min (spin-polarised) on 4 vCPUs (Intel Xeon).", "Its runs, timed or not, include those on the perfect crystal, and the semilocal search for the defect's structures."]}}